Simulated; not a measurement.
{"formula": "RbNaAg2Cl4", "space_group": "I222", "property": "effective masses", "method": {"name": "r²SCAN+rVV10 without spin–orbit coupling or phonons, as the bare bands' conductivity masses, averaged over each edge's carriers at 300 K", "program": "The DFT code and BoltzTraP2 26.3.1", "known_error": "In our tests against HSE06 with spin–orbit coupling, r²SCAN's mean masses were 8% off for the electrons of 12 semiconductors and 13% off for the holes of nine, which were mostly too light."}, "notes": ["A carrier's mass is the harmonic mean over directions.", "The distance to the next band is the least at one k-point, among the states within 0.1 eV of the edge.", "Coordinates of k are in the reciprocal axes of the conventional cell.", "The remaining notes are on the crystal's structure and ground state.", "r²SCAN+rVV10 puts Cu's and Ag's filled d levels too high, so such a compound's gap is typically 1 to 2 eV too narrow, and can close."], "structure": {"cell": {"a": 7.093, "b": 7.429, "c": 7.97}, "sites": [["Rb", "2a", 0, 0, 0], ["Na", "2c", 0, 0, 0.5], ["Ag", "4j", 0, 0.5, 0.1827], ["Cl", "8k", 0.2311, 0.2028, 0.3166]], "relaxed_in": "r²SCAN+rVV10", "starting_structure": "a calculated one from the Alexandria database"}, "values": {"electron_mass_mₑ": 0.58, "electron_masses_by_direction_mₑ": {"along a": 0.47, "along b": 0.52, "along c": 0.9}, "electron_density_of_states_mass_mₑ": 0.59, "effective_density_of_conduction_states_at_300_K_per_cm3": 1.2e+19, "conduction_bottom_at": "Γ", "distance_to_the_next_conduction_band_eV": 1.92, "hole_mass_mₑ": 0.82, "hole_masses_by_direction_mₑ": {"along b": 0.6, "along a": 0.7, "along c": 1.7}, "hole_density_of_states_mass_mₑ": 0.88, "effective_density_of_valence_states_at_300_K_per_cm3": 2.1e+19, "valence_top_at": "zone-boundary point k = (0, 0, 1)", "distance_to_the_next_valence_band_eV": 1.62}, "ground_state": {"method": "r²SCAN+rVV10", "program": "dft", "energy_above_hull_meV_per_atom": 52, "magnetic_order": "none"}, "run_times": {"this_property": ["r²SCAN+rVV10 single point with band energies, 2 runs (8 atoms, 45 k-points): 10 s (bands at 51 k-points) and 21 s (bands at 9 k-points) on 4 vCPUs (Intel Xeon).", "r²SCAN+rVV10 single point with band energies, 4 runs (8 atoms, 45 k-points): from 13 s (bands at 223 k-points) to 26 s (bands at 320 k-points) on 16 vCPUs (Intel Xeon), summing to 77 s.", "BoltzTraP2, band interpolation and Boltzmann transport (8 atoms, 2 bands, 386 irreducible k-points): 12 s on 4 vCPUs (AMD EPYC).", "Together these used 23 vCPU-minutes."]}}